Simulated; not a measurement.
{"material": "amorphous Lu₀.₈Ti₀.₂O₁.₆ on Si", "family": "amorphous insulators on silicon, germanium and other cubic channels", "design": {"channel": "Si", "host": "Lu", "guest": "Ti", "share": 0.2, "nitrogen": 0}, "what": "one cell of amorphous Lu₀.₈Ti₀.₂O₁.₆", "formula": "Lu32Ti8O64", "method": "Quenched from the melt with the learned potential PET-MAD, which also gave the vibrations, and relaxed with its cell in r²SCAN (our DFT code). The gap with vibrations is from one snapshot, so its difference from the gap at rest is noisy. A gap is at Γ. It passes over one filled level for every 20 anions, and up to as many empty ones that are spread over fewer than ten atoms. The optical permittivity is from r²SCAN in VASP.", "check_against_measurements": {"summary": "This method failed its check, against internal photoemission from one group on 12 channels and photoemission from seven groups on silicon. Between channels, a change in the insulator's conduction edge over the channel's valence edge was 0.68 eV off (root mean square), where 0.5 was allowed and predicting no change gives 0.70. A change of insulator was 0.69 eV off for electrons, against 0.64, and 0.87 for holes, against 0.92. Without silica, both were about twice as far off as predicting no change. Against internal photoemission, the conduction edges of insulators other than silica lay 0.5 eV too low on silicon, on average, and 0.5 eV too high on germanium. Barriers for holes were 0.7 eV too high on average, and Al₂O₃'s and HfO₂'s on silicon 0.9 to 2.3 eV too high. Nine of the alloy channels weren't compared, SiGe among them. The channel's gap, which the barrier for electrons subtracts, is unchecked, as are the density, the permittivity and the bonds.", "properties": {}}, "caveats": ["By our own rule, a cell is partly crystallised if its cations' strongest Bragg peak is over half a perfect crystal's. Glassy ones have 0.15 to 0.4 of it, and some lie between.", "The hybrid's gaps of these glasses can miss those of real films by about 2 eV either way. Silica's is 9.9 eV against a measured 8.9 (Afanas'ev and Stesmans, 2000)."], "quench_ps": 13.8, "partly_crystallised": false, "density_g_cm3": 8.032, "optical_permittivity_zz": 3.895, "gap_ev": {"r2scan": 3.418, "hse06": 4.768, "dielectric_dependent_pbe0": 5.516, "dielectric_dependent_pbe0_with_vibrations": 5.359}, "cations": {"Lu": {"anions_around": 6.188, "median_bond_angstrom": 2.235}, "Ti": {"anions_around": 4.875, "median_bond_angstrom": 1.886}}, "largest_force_left_ev_angstrom": 0.047, "structure_from_learned_potential": {"lattice_angstrom": [[11.284, 0.0, 0.0], [0.0, 11.284, 0.0], [0.0, 0.0, 11.284]], "sites_fractional": [["O", 0.8271, 0.4167, 0.2947], ["O", 0.0623, 0.9624, 0.6053], ["Lu", 0.5227, 0.4933, 0.938], ["O", 0.0335, 0.2495, 0.2301], ["Lu", 0.5222, 0.6808, 0.2841], ["Ti", 0.9764, 0.1774, 0.0859], ["O", 0.6184, 0.2598, 0.537], ["O", 0.8198, 0.6017, 0.9702], ["Ti", 0.0066, 0.9189, 0.25], ["O", 0.7765, 0.8901, 0.0518], ["O", 0.8549, 0.7066, 0.5395], ["Ti", 0.9152, 0.6542, 0.8358], ["Lu", 0.6747, 0.4068, 0.4056], ["O", 0.3687, 0.3371, 0.605], ["O", 0.3349, 0.2939, 0.1436], ["Lu", 0.4516, 0.2166, 0.4594], ["Lu", 0.2147, 0.9892, 0.9989], ["O", 0.5027, 0.3629, 0.3477], ["Lu", 0.5503, 0.3567, 0.6898], ["O", 0.6601, 0.605, 0.4128], ["Lu", 0.477, 0.7587, 0.8018], ["Ti", 0.7265, 0.7298, 0.0159], ["Lu", 0.1844, 0.3391, 0.5394], ["Lu", 0.354, 0.7163, 0.5262], ["O", 0.4575, 0.5599, 0.1297], ["Lu", 0.9097, 0.4006, 0.6229], ["O", 0.3169, 0.0911, 0.3811], ["O", 0.6721, 0.3929, 0.999], ["Ti", 0.9476, 0.185, 0.3639], ["O", 0.6283, 0.9913, 0.2122], ["O", 0.8091, 0.7825, 0.8574], ["Ti", 0.7322, 0.0382, 0.1025], ["O", 0.722, 0.6678, 0.1734], ["Lu", 0.8467, 0.691, 0.3442], ["O", 0.4608, 0.8323, 0.411], ["O", 0.4393, 0.3249, 0.854], ["Lu", 0.0324, 0.4348, 0.295], ["Lu", 0.3673, 0.7109, 0.0398], ["O", 0.8491, 0.1025, 0.2223], ["O", 0.7098, 0.9602, 0.5629], ["O", 0.1623, 0.8984, 0.2884], ["Lu", 0.886, 0.8853, 0.594], ["Lu", 0.7239, 0.0152, 0.3769], ["O", 0.6458, 0.214, 0.7777], ["Lu", 0.441, 0.9703, 0.2703], ["O", 0.1974, 0.1586, 0.6134], ["O", 0.0903, 0.9827, 0.8497], ["Lu", 0.6916, 0.6212, 0.6122], ["O", 0.0632, 0.6066, 0.8957], ["O", 0.2289, 0.3369, 0.3637], ["O", 0.2035, 0.3191, 0.781], ["O", 0.3736, 0.6028, 0.8758], ["Lu", 0.2137, 0.5192, 0.7996], ["Lu", 0.0367, 0.1105, 0.722], ["O", 0.8924, 0.2494, 0.7262], ["O", 0.4485, 0.8096, 0.1712], ["O", 0.1885, 0.7128, 0.0919], ["O", 0.8686, 0.0156, 0.7394], ["O", 0.0002, 0.3115, 0.4651], ["Lu", 0.7434, 0.139, 0.6369], ["O", 0.3546, 0.6159, 0.3633], ["O", 0.4496, 0.1278, 0.6611], ["O", 0.7344, 0.4417, 0.5788], ["Lu", 0.5129, 0.9398, 0.58], ["Lu", 0.9127, 0.9344, 0.9087], ["O", 0.5786, 0.7036, 0.9574], ["O", 0.2115, 0.4605, 0.9864], ["O", 0.0016, 0.7676, 0.7296], ["O", 0.2348, 0.6688, 0.6794], ["O", 0.3209, 0.8972, 0.6124], ["Lu", 0.513, 0.0954, 0.855], ["O", 0.9862, 0.7641, 0.2261], ["Lu", 0.0532, 0.6543, 0.5748], ["Lu", 0.2791, 0.2861, 0.9685], ["O", 0.0156, 0.595, 0.3941], ["Lu", 0.2256, 0.1772, 0.2378], ["O", 0.8682, 0.5571, 0.7247], ["Lu", 0.1654, 0.7006, 0.2945], ["O", 0.129, 0.1768, 0.0293], ["O", 0.9788, 0.5256, 0.1326], ["O", 0.3231, 0.0444, 0.1368], ["Lu", 0.7643, 0.2543, 0.9168], ["O", 0.0906, 0.4773, 0.6295], ["O", 0.5438, 0.0564, 0.4209], ["Lu", 0.8007, 0.471, 0.1125], ["O", 0.1819, 0.5226, 0.2149], ["O", 0.8226, 0.1538, 0.462], ["O", 0.5859, 0.5285, 0.7577], ["O", 0.0491, 0.0681, 0.3758], ["Ti", 0.3151, 0.2084, 0.7191], ["O", 0.8641, 0.101, 0.9816], ["O", 0.8696, 0.8878, 0.3761], ["Lu", 0.1867, 0.8475, 0.7411], ["O", 0.3168, 0.1167, 0.8655], ["O", 0.1713, 0.7662, 0.4756], ["Lu", 0.3573, 0.4443, 0.2536], ["O", 0.9031, 0.3124, 0.041], ["O", 0.5265, 0.7345, 0.6238], ["O", 0.6376, 0.1215, 0.0027], ["Ti", 0.1162, 0.5677, 0.0603], ["O", 0.5448, 0.9333, 0.7785], ["O", 0.0289, 0.9797, 0.0975], ["Lu", 0.197, 0.9688, 0.4724], ["O", 0.3121, 0.846, 0.8958]]}, "structure_after_r2scan": {"lattice_angstrom": [[10.924, 0.112, 0.15], [0.112, 11.598, -0.016], [0.15, -0.016, 11.435]], "sites_fractional": [["O", 0.8172, 0.4071, 0.2731], ["O", 0.0286, 0.9709, 0.6021], ["Lu", 0.5175, 0.5022, 0.9508], ["O", 0.0402, 0.2672, 0.2335], ["Lu", 0.5299, 0.6736, 0.2793], ["Ti", 0.9686, 0.1998, 0.0946], ["O", 0.5981, 0.273, 0.5499], ["O", 0.8212, 0.6134, 0.9647], ["Ti", 0.001, 0.887, 0.2272], ["O", 0.7722, 0.8952, 0.0542], ["O", 0.8451, 0.7307, 0.5382], ["Ti", 0.9278, 0.6625, 0.8371], ["Lu", 0.6825, 0.3927, 0.4094], ["O", 0.3577, 0.3163, 0.6231], ["O", 0.3315, 0.2936, 0.1379], ["Lu", 0.443, 0.2139, 0.4557], ["Lu", 0.2196, 0.9969, 0.9952], ["O", 0.5144, 0.3498, 0.3418], ["Lu", 0.5363, 0.3682, 0.703], ["O", 0.669, 0.5951, 0.408], ["Lu", 0.4782, 0.7288, 0.7853], ["Ti", 0.725, 0.7366, 0.0198], ["Lu", 0.1799, 0.3289, 0.5385], ["Lu", 0.3602, 0.7173, 0.52], ["O", 0.4717, 0.5545, 0.1347], ["Lu", 0.9172, 0.4056, 0.6368], ["O", 0.3141, 0.0768, 0.3795], ["O", 0.6749, 0.3931, 0.9745], ["Ti", 0.9462, 0.202, 0.3603], ["O", 0.6277, 0.0196, 0.2169], ["O", 0.8269, 0.7966, 0.8515], ["Ti", 0.7327, 0.045, 0.1006], ["O", 0.7203, 0.6697, 0.1699], ["Lu", 0.8365, 0.6998, 0.3434], ["O", 0.4693, 0.8272, 0.4063], ["O", 0.4009, 0.3806, 0.8522], ["Lu", 0.0113, 0.4445, 0.2916], ["Lu", 0.3765, 0.7372, 0.0414], ["O", 0.8559, 0.1231, 0.2186], ["O", 0.7225, 0.9799, 0.5629], ["O", 0.1436, 0.8834, 0.3027], ["Lu", 0.8656, 0.8856, 0.6526], ["Lu", 0.733, 0.0285, 0.3753], ["O", 0.625, 0.2177, 0.78], ["Lu", 0.4464, 0.965, 0.2753], ["O", 0.195, 0.1436, 0.5986], ["O", 0.0993, 0.9875, 0.8401], ["Lu", 0.6956, 0.6193, 0.6003], ["O", 0.0763, 0.6249, 0.9019], ["O", 0.2663, 0.3151, 0.3788], ["O", 0.1651, 0.2569, 0.7872], ["O", 0.3664, 0.6128, 0.9053], ["Lu", 0.2368, 0.5248, 0.8061], ["Lu", 0.0319, 0.1163, 0.7242], ["O", 0.8791, 0.2555, 0.7272], ["O", 0.478, 0.8108, 0.172], ["O", 0.2059, 0.6987, 0.1115], ["O", 0.8514, 0.0353, 0.7687], ["O", 0.9945, 0.3297, 0.4658], ["Lu", 0.7325, 0.1567, 0.6287], ["O", 0.3565, 0.6108, 0.3615], ["O", 0.4475, 0.1016, 0.6638], ["O", 0.7429, 0.4403, 0.5812], ["Lu", 0.5163, 0.9329, 0.5757], ["Lu", 0.9231, 0.9423, 0.923], ["O", 0.5808, 0.7052, 0.9557], ["O", 0.1885, 0.4498, 0.9784], ["O", 0.0207, 0.7639, 0.7261], ["O", 0.2936, 0.6756, 0.7003], ["O", 0.3144, 0.897, 0.6016], ["Lu", 0.5208, 0.0637, 0.8433], ["O", 0.9882, 0.7362, 0.2175], ["Lu", 0.0346, 0.6513, 0.5732], ["Lu", 0.2692, 0.2837, 0.9661], ["O", 0.999, 0.595, 0.3976], ["Lu", 0.2288, 0.1725, 0.2398], ["O", 0.8825, 0.5734, 0.7153], ["Lu", 0.169, 0.687, 0.3047], ["O", 0.1272, 0.1673, 0.0454], ["O", 0.9744, 0.5248, 0.125], ["O", 0.3205, 0.0307, 0.1434], ["Lu", 0.7651, 0.2424, 0.9056], ["O", 0.1111, 0.4825, 0.6332], ["O", 0.5463, 0.0563, 0.4272], ["Lu", 0.7937, 0.4741, 0.0972], ["O", 0.179, 0.51, 0.2217], ["O", 0.8014, 0.187, 0.4476], ["O", 0.5719, 0.5471, 0.7528], ["O", 0.0531, 0.0942, 0.3822], ["Ti", 0.3055, 0.185, 0.7131], ["O", 0.8744, 0.1066, 0.996], ["O", 0.8543, 0.8876, 0.3257], ["Lu", 0.1991, 0.8431, 0.7446], ["O", 0.3361, 0.1209, 0.8757], ["O", 0.1677, 0.7514, 0.4878], ["Lu", 0.3661, 0.4348, 0.2519], ["O", 0.9032, 0.3222, 0.0268], ["O", 0.5391, 0.735, 0.6066], ["O", 0.6391, 0.1106, 0.9908], ["Ti", 0.122, 0.5662, 0.0662], ["O", 0.5496, 0.9043, 0.7674], ["O", 0.041, 0.9373, 0.077], ["Lu", 0.1793, 0.9691, 0.4742], ["O", 0.3166, 0.8531, 0.9008]]}, "run_times": ["r²SCAN and HSE06 on the channel's crystal in our DFT code (8 atoms): 26 s on 16 vCPUs (Intel Xeon).", "melt, quench and vibrations of the glass with PET-MAD, 6 runs (104 atoms): 2,195 to 2,573 s each on 4 vCPUs (AMD EPYC).", "r²SCAN relaxation of the glass in our DFT code, 6 runs (104 atoms): 209 to 984 s each on 16 vCPUs (AMD EPYC, Intel Xeon).", "levels of the glass in our DFT code, once with HSE06 and twice with dielectric-dependent PBE0, 6 runs (104 atoms): 580 to 1,068 s each on 16 vCPUs (AMD EPYC, Intel Xeon).", "melt and quench of the insulator on the channel with PET-MAD, 10 runs (221 atoms): 484 to 1,333 s each on 16 vCPUs (AMD EPYC, Intel Xeon).", "r²SCAN relaxation of the stack in our DFT code, 10 runs (221 atoms): 164 to 284 s each on 16 vCPUs (AMD EPYC)."]}